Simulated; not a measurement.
{"formula": "CaZn6", "space_group": "Pnma", "property": "electric field gradients and quadrupole couplings", "method": {"name": "r²SCAN", "program": "dft", "known_error": "In our tests on 74 crystals, 83 quadrupole couplings of various elements lay typically 10% from the measured ones, and within 25% four times in five, though small ones can be far off."}, "notes": ["The gradients are for atoms at rest. Vzz is the tensor's principal value of largest size. A coupling is the size of eQVzz/h, for the isotope's tabulated quadrupole moment Q (Stone, IAEA, INDC(NDS)-0833, 2021). A site's number counts its element's sites in the structure's order."], "caution": "Some of these results are doubtful; see the notes after them.", "values": {"sites": {"Ca": {"Vzz_1e21_V_per_m2": -0.58, "asymmetry": 0.58, "isotope": "43Ca", "quadrupole_coupling_size_MHz": 0.569, "highest_NQR_line_MHz": 0.118}, "Zn1": {"Vzz_1e21_V_per_m2": -3.77, "asymmetry": 0.8, "Vzz_axis": "at 29° to its shortest bond (to Zn)", "isotope": "67Zn", "quadrupole_coupling_size_MHz": 11.1, "highest_NQR_line_MHz": 3.04}, "Zn2": {"Vzz_1e21_V_per_m2": -2.12, "asymmetry": 0.19, "Vzz_axis": "at 35° to its shortest bond (to Zn)", "isotope": "67Zn", "quadrupole_coupling_size_MHz": 6.25, "highest_NQR_line_MHz": 1.86}, "Zn3": {"Vzz_1e21_V_per_m2": -2.24, "asymmetry": 0.38, "Vzz_axis": "along c", "isotope": "67Zn", "quadrupole_coupling_size_MHz": 6.61, "highest_NQR_line_MHz": 1.93}, "Zn4": {"Vzz_1e21_V_per_m2": -4.95, "asymmetry": 0.95, "Vzz_axis": "towards a neighbouring Zn", "isotope": "67Zn", "quadrupole_coupling_size_MHz": 14.6, "highest_NQR_line_MHz": 3.89}, "Zn5": {"Vzz_1e21_V_per_m2": -1.34, "asymmetry": 0.81, "Vzz_axis": "at 59° to its shortest bond (to Zn)", "isotope": "67Zn", "quadrupole_coupling_size_MHz": 3.94, "highest_NQR_line_MHz": 1.08}}}, "structure": {"cell": {"a": 8.342, "b": 5.176, "c": 10.589}, "sites": [["Ca", "4c", 0.2395, 0.25, 0.0606], ["Zn", "4c", 0.087, 0.25, 0.5196], ["Zn", "4c", 0.1882, 0.25, 0.752], ["Zn", "4c", 0.3631, 0.25, 0.3589], ["Zn", "4c", 0.438, 0.25, 0.5937], ["Zn", "8d", 0.0662, 0.0107, 0.3096]], "relaxed_in": "r²SCAN", "starting_structure": "a calculated one from the Alexandria database"}, "ground_state": {"method": "r²SCAN", "program": "dft", "energy_above_hull_meV_per_atom": 22, "magnetic_order": "none"}, "notes_on_the_results": {"notes": ["At Zn2, a coarser mesh of k-points changes the gradient by 10%.", "At Zn5, a coarser mesh of k-points changes the gradient by 8%.", "At Ca, a coarser mesh of k-points may change the gradient by up to a quarter, or by 0.04 × 10²¹ V/m² where it is small.", "Where the asymmetry is near 1, Vzz's sign and axis say little."]}, "run_times": {"this_property": ["r²SCAN single point with electric field gradients, 2 runs (28 atoms): 10 s (120 k-points) and 29 s (240 k-points) on 16 vCPUs (AMD EPYC)."]}}